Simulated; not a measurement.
{"formula": "VIrSn", "space_group": "F-43m", "property": "piezoelectric response", "method": {"name": "r²SCAN, from the Berry phases and stresses of strained cells, the Born charges and the vibrations at Γ, at 0 K", "program": "dft", "known_error": "In our tests of r²SCAN on three crystals like wurtzite, d₃₃ was 2 to 20% from the measured one, and a soft crystal's coefficients, or those whose electrons' and atoms' parts largely cancel, can be much further off."}, "notes": ["The coefficients are the independent ones of one domain, in Voigt's notation, with x along a and y in the plane of a and b. e is for a held strain, and d for a free crystal. Both change sign in the inverted crystal.", "The values leave out spin–orbit coupling.", "The remaining notes are on the crystal's structure and ground state.", "In an intermetallic compound, boride, carbide or silicide of a transition metal, the gap in r²SCAN can be too wide as well as too narrow."], "values": {"largest_longitudinal_e_C_per_m2": 2.32, "largest_longitudinal_d_pC_per_N": 20.4, "largest_shear_d_pC_per_N": 35.3, "size_of_hydrostatic_d_pC_per_N": 0.0, "largest_longitudinal_g_mV_m_per_N": 44.2, "largest_thickness_coupling_k2_percent": 5.1, "largest_shear_thickness_coupling_k2_percent": 15.4, "largest_clamped_film_e31f_C_per_m2": 2.62, "largest_harvesting_figure_GPa": 16.4, "e_C_per_m2": {"e14": -2.01}, "d_pC_per_N": {"d14": -35.3}, "elastic_constants_GPa": {"C11": 258, "C12": 142, "C44": 57.0}}, "structure": {"cell": {"a": 6.05}, "sites": [["V", "4a", 0, 0, 0], ["Ir", "4c", 0.25, 0.25, 0.25], ["Sn", "4b", 0.5, 0.5, 0.5]], "relaxed_in": "r²SCAN", "starting_structure": "a calculated one from the Alexandria database"}, "ground_state": {"method": "r²SCAN", "program": "dft", "energy_above_hull_meV_per_atom": 40, "magnetic_order": "none"}, "notes_on_the_results": {"notes": ["The longitudinal e is largest in size along [111], at −2.32 C/m². Of that, −0.71 comes from the electrons with the atoms held, and −1.61 from the atoms' shifts, to which the vibration at 204 cm⁻¹ (66% Sn and 33% Ir, by kinetic energy) gives −1.28.", "A plate's most nearly longitudinal thickness vibration has a coupling k² of up to 5.1%, with the plate's normal along [111]. Along it, the static permittivity with the cell held is 44.1, and the stiffness against stretching is 257 GPa. A shear thickness vibration's k² is up to 15.4%, with the normal along [110]. Its motion is along (x, y, z) = (0.00, 0.00, 1.00), with an e of 2.01 C/m² in size and a stiffness at zero field of 57.0 GPa. The static permittivity along that normal is 44.1.", "In a film that its substrate holds in the plane, the transverse coefficient e₃₁,f, which is the charge on its faces for a stretch in the plane, is up to 2.62 C/m² in size, with the film's normal along (x, y, z) = (0.48, 0.48, 0.73). With that normal, e₃₁,f is +2.62 C/m² for a stretch along (x, y, z) = (0.71, −0.71, 0.00), against +1.72 for one across that. Of the +2.62, +0.80 comes from the electrons with the atoms held, and +1.82 from the atoms' shifts, to which the vibration at 204 cm⁻¹ (66% Sn and 33% Ir, by kinetic energy) gives +1.44. The harvesting figure e₃₁,f²/ε is up to 16.4 GPa, with the normal along (x, y, z) = (0.49, 0.49, 0.72), where the film's relative permittivity is 47.2.", "In size, the largest longitudinal d is 20.4 pC/N, along [111]. The largest voltage coefficient g of a plate with electrodes on its faces, which is d over the free crystal's permittivity, both along its normal, is 44.2 mV m/N, along [111]. The largest shear coefficient of any cut is 35.3 pC/N in size, with the field along [001], and the shear in the plane normal to the field. The crystal isn't polar, so an equal pressure on all sides gives no polarisation."]}, "run_times": {"this_property": ["r²SCAN DFPT Γ-point phonons, permittivity and Born charges with their ground state (3 atoms, 432 k-points, further k-points of its own for the field's response): 33 s on 4 vCPUs (Intel Xeon).", "r²SCAN single point with Berry-phase polarisation, 3 runs (3 atoms, 8×8×8 k-mesh): 4 to 10 s each on 4 vCPUs (Intel Xeon), summing to 21 s.", "Together these used 3.6 vCPU-minutes."]}}